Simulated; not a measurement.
{"formula": "NpTe2I2", "space_group": "C2/m", "property": "altermagnetism and spin splitting", "method": {"name": "r²SCAN+rVV10", "program": "dft", "known_error": "Its classing of a given order agreed with a second analysis for all 137 antiferromagnets in our tests, so it is as sure as the calculated order and structure."}, "notes": ["In the calculated order, spins are opposed in all of the Np–Np pairs at 4.43 Å and in none at 4.78 Å. The real crystal's pattern can be another.", "The values leave out spin–orbit coupling.", "The remaining notes are on the crystal's structure and ground state.", "A partly filled 5f shell has several states in r²SCAN, and a calculation can end in one that is up to 0.1 eV per atom above the lowest, with another gap and another ranking of the magnetic orders.", "The moments on neptunium are the spins alone, without the orbital moment, which opposes the spin and is usually as large or larger. The real moments on neptunium, and their order, may be quite different, or they may vanish.", "r²SCAN puts the filled 5f levels of neptunium too high and the empty ones too low, so the real gap may be much wider than r²SCAN's, as it was by 1.5 to 2 eV in our tests of three dioxides.", "The ground state's band edges weren't searched for again with spin–orbit coupling, so its gap with that may be too wide. The ground state's two gaps alone don't show whether spin–orbit coupling has inverted the bands.", "r²SCAN+rVV10 can choose the wrong magnetic order, or give one to a crystal that really has none."], "values": {"is_altermagnet": false, "largest_spin_moment_within_a_sphere_μB": 3.57}, "structure": {"cell": {"a": 7.722, "b": 14.497, "c": 7.709, "beta": 111.38}, "sites": [["Np", "4g", 0, 0.1528, 0], ["Te", "4i", 0.1249, 0, 0.3248], ["Te", "4i", 0.3212, 0, 0.1012], ["I", "8j", 0.2757, 0.2927, 0.2588]], "relaxed_in": "r²SCAN+rVV10", "starting_structure": "a calculated one from the Alexandria database"}, "ground_state": {"method": "r²SCAN+rVV10", "program": "dft", "energy_above_hull_meV_per_atom": 86, "magnetic_order": "antiferromagnetic"}, "notes_on_the_results": {"notes": ["It isn't an altermagnet, since a translation takes one spin's atoms to the other's, which makes the two spins' bands the same at every k-point. None of the orders that were searched is one."]}}